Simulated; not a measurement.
{"formula": "Y3Cu3Zn", "space_group": "C2/m", "property": "electric field gradients and quadrupole couplings", "method": {"name": "r²SCAN", "program": "dft", "known_error": "In our tests on 74 crystals, none a known magnet or with a U, 83 quadrupole couplings lay typically 10% from the measured ones, but small ones can be far off, and in four salts with nearly degenerate d orbitals Fe's Mössbauer splittings were mostly 1.6 to 3 times too large."}, "notes": ["The gradients are for atoms at rest. Vzz is the tensor's principal value of largest size. A coupling is the size of eQVzz/h, for the isotope's tabulated quadrupole moment Q (Stone, IAEA, INDC(NDS)-0833, 2021). A site's number counts its element's sites in the structure's order.", "The gradients are those of the magnetic state, whose order, uneven filling of the orbitals or slight distortion can give a site a gradient or an asymmetry that the structure's symmetry forbids. Where it makes a site's atoms differ, the largest is given. An NQR line leaves out the hyperfine field of that order, which would split it."], "caution": "Some of these results are doubtful; see the notes after them.", "structure": {"cell": {"a": 10.103, "b": 4.163, "c": 14.417, "beta": 108.97}, "sites": [["Y", "4i", 0.0385, 0, 0.39], ["Y", "4i", 0.106, 0, 0.9216], ["Y", "4i", 0.2503, 0, 0.2334], ["Cu", "4i", 0.3694, 0, 0.4564], ["Cu", "4i", 0.3993, 0, 0.922], ["Cu", "4i", 0.4571, 0, 0.7657], ["Zn", "4i", 0.2544, 0, 0.603]], "relaxed_in": "r²SCAN", "starting_structure": "a calculated one from the Alexandria database"}, "values": {"sites": {"Y1": {"Vzz_1e21_V_per_m2": 3.02, "asymmetry": 0.59}, "Y2": {"Vzz_1e21_V_per_m2": 4.6, "asymmetry": 0.07}, "Y3": {"Vzz_1e21_V_per_m2": 4.1, "asymmetry": 0.66}, "Cu1": {"Vzz_1e21_V_per_m2": 3.57, "asymmetry": 0.35, "Vzz_axis": "at 85° to its shortest bond (to Zn)", "isotope": "63Cu", "quadrupole_coupling_size_MHz": 19.0, "highest_NQR_line_MHz": 9.69}, "Cu2": {"Vzz_1e21_V_per_m2": -4.85, "asymmetry": 0.2, "Vzz_axis": "at 35° to its shortest bond (to Cu)", "isotope": "63Cu", "quadrupole_coupling_size_MHz": 25.8, "highest_NQR_line_MHz": 13.0}, "Cu3": {"Vzz_1e21_V_per_m2": -4.85, "asymmetry": 0.41, "Vzz_axis": "at 31° to its shortest bond (to Cu)", "isotope": "63Cu", "quadrupole_coupling_size_MHz": 25.8, "highest_NQR_line_MHz": 13.3}, "Zn": {"Vzz_1e21_V_per_m2": 3.92, "asymmetry": 0.44, "isotope": "67Zn", "quadrupole_coupling_size_MHz": 11.6, "highest_NQR_line_MHz": 3.36}}}, "ground_state": {"method": "r²SCAN", "program": "dft", "energy_above_hull_meV_per_atom": 33, "magnetic_order": "ferromagnetic", "kind_of_order_is_decided_in_this_method": false}, "notes_on_the_results": {"notes": ["By Löwdin's projections, Cu1's d orbitals hold 9.73 electrons, and dxy + dx²−y² − (dxz + dyz)/2 − dz² is 0.00, with z along the axis of Vzz; Cu2's d orbitals hold 9.71 electrons, and dxy + dx²−y² − (dxz + dyz)/2 − dz² is −0.01, with z along the axis of Vzz; Cu3's d orbitals hold 9.71 electrons, and dxy + dx²−y² − (dxz + dyz)/2 − dz² is −0.01, with z along the axis of Vzz. These counts move charge from anions to cations, so they compare only between sites with like neighbours, and to about 0.03 electron. A positive imbalance makes Vzz more positive, but uneven p orbitals, which aren't counted, often outweigh it.", "At Y1, Y2, Y3 and Zn, a coarser mesh of k-points may change the gradient by up to a quarter, or by 0.04 × 10²¹ V/m² where it is small.", "The remaining notes are on the crystal's structure and ground state.", "DFT often gives a metal weak moments that the real one lacks, so this one's may not be real."]}, "run_times": {"this_property": ["r²SCAN single point with electric field gradients, 2 runs (14 atoms, spin-polarised): 2.5 min (800 k-points) and 2.5 min (400 k-points) on 16 vCPUs (AMD EPYC).", "r²SCAN single point (14 atoms, 400 k-points, spin-polarised): 3.3 min on 16 vCPUs (AMD EPYC).", "Together these used 2.2 vCPU-hours."]}}